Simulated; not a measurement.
{"formula": "PtSO4", "space_group": "Cc", "property": "relaxed structure and formation energy", "method": {"name": "r²SCAN+rVV10", "program": "dft", "known_error": "On layered crystals in our tests, it missed measured formation enthalpies by 0.08 eV per atom and volumes by 1.9% on average. Its competing phases and elements may have used any of our builds. Put on one zero, their energies agreed within 0.13 meV per atom in nine of ten, but about one magnetic run in fifty ended in another state."}, "notes": ["The values with spin–orbit coupling rest on a further run, with no atom moved. All the others leave it out.", "The hull is built from a list of measured and predicted phases of these elements, in the same method. Most of those were relaxed by a learned potential and then loosely by DFT, which in a few left the potential's cell as it was.", "In our tests the cohesive energies of 22 transition metals missed by 0.4 eV per atom on average, and a compound carries its elements' errors in proportion.", "A label such as Pt1 counts that element's sites, in the structure's order.", "The formation energy is relative to fcc Pt, orthorhombic S₈ and O₂ molecules.", "In our tests on compounds of Rh, Ir, Pd, Pt or Au with oxygen or a halogen, the gap in r²SCAN+rVV10 was typically 30 to 50% narrower than HSE06's, which may itself be too wide.", "With spin–orbit coupling a gap in r²SCAN+rVV10 is usually too narrow, so it needn't be nearer the real one than the gap without."], "values": {"formation_energy_eV_per_atom": -0.963, "energy_above_hull_meV_per_atom": 45, "cohesive_energy_eV_per_atom": 4.4, "band_gap_eV": 2.15, "gap_is_direct": false, "least_direct_gap_eV": 2.27, "density_g_per_cm3": 5.88, "volume_Å3_per_atom": 13.7, "magnetic_order": "none", "formation_energy_with_spin_orbit_eV_per_atom": -0.96, "band_gap_with_spin_orbit_eV": 1.92, "least_direct_gap_with_spin_orbit_eV": 2.04, "dimensions_of_bonding": 2, "is_polar": true, "nearest_neighbours_Å": {"S–O": 1.48, "Pt–O": 2.0}, "neighbours": {"Pt1 and Pt2": "4 O at 2.00 to 2.01 Å [PtO₄ square]", "S1 and S2": "4 O at 1.48 to 1.49 Å", "O1, O2, O3, O4, O5, O6, O7 and O8": "1 S at 1.48 to 1.49 Å and 1 Pt at 2.00 to 2.01 Å (S–O–Pt 126 to 129°)"}, "lowest_mixture_of_other_formulas": [{"formula": "Pt(SO4)2", "space_group": "C2/m", "share_of_atoms": 0.917, "formation_energy_eV_per_atom": -1.068, "structure_is_from": "OQMD"}, {"formula": "Pt", "share_of_atoms": 0.083}], "energy_above_that_mixture_meV_per_atom": 16}, "structure": {"cell": {"a": 8.634, "b": 8.635, "c": 9.067, "beta": 103.35}, "sites": [["Pt", "4a", 0, 0.0577, 0], ["Pt", "4a", 0.0404, 0.4396, 0.6744], ["S", "4a", 0.2702, 0.1902, 0.5872], ["S", "4a", 0.2702, 0.3099, 0.0872], ["O", "4a", 0.119, 0.2548, 0.9877], ["O", "4a", 0.1663, 0.2422, 0.6871], ["O", "4a", 0.1924, 0.0658, 0.4821], ["O", "4a", 0.2409, 0.4381, 0.1863], ["O", "4a", 0.3008, 0.3175, 0.4879], ["O", "4a", 0.3495, 0.1861, 0.1915], ["O", "4a", 0.3702, 0.362, 0.9834], ["O", "4a", 0.4191, 0.1351, 0.6914]], "relaxed_in": "r²SCAN+rVV10", "before_relaxation": {"source": "a calculated one from the Open Quantum Materials Database", "space_group": "Cc", "cell": {"a": 8.648, "b": 8.655, "c": 9.015, "beta": 91.3}, "sites": [["Pt", "4a", 0, 0.077, 0], ["Pt", "4a", 0.0041, 0.4228, 0.674], ["S", "4a", 0.2517, 0.1717, 0.5868], ["S", "4a", 0.2517, 0.3283, 0.0874], ["O", "4a", 0.1209, 0.276, 0.9889], ["O", "4a", 0.1257, 0.2239, 0.6854], ["O", "4a", 0.1973, 0.0467, 0.4833], ["O", "4a", 0.2022, 0.4535, 0.1905], ["O", "4a", 0.3033, 0.2986, 0.4877], ["O", "4a", 0.308, 0.2015, 0.1867], ["O", "4a", 0.3727, 0.3818, 0.983], ["O", "4a", 0.3776, 0.1179, 0.6912]]}}, "notes_on_the_results": {"notes": ["DFT reaches this structure both by itself and after a learned potential has taken the relaxation's first steps. No distortion of lower symmetry was looked for, except any that an order of spins or orbitals brings, so the crystal may be unstable against one.", "Through its 4 O, each Pt shares corners with 4 S. Through its 4 O, each S shares corners with 4 Pt.", "The strongest bonds, judged by their lengths, form layers, and the shortest contact between those is O–O at 2.85 Å.", "The crystal lies 45 meV per atom above another structure of this formula, one from OQMD in space group P4_2/m. That structure has a formation energy of −1.008 eV per atom and 13.1 Å³ per atom, and is listed with 12 atoms in its primitive cell. On its own mesh of k-points, that structure's gap is 2.7 eV in r²SCAN+rVV10.", "No moments survive from a start with parallel spins.", "The band gap is indirect, from a point near k = (0.75, 0, −0.25) to Γ. The least direct gap lies at Γ. Here k is in the reciprocal axes of the conventional cell."]}, "run_times": {"relaxation_and_ground_state": ["The learned potential PET-MAD, first guess at the structure, which DFT may not use (24 atoms): 11 s on 4 vCPUs (AMD EPYC).", "r²SCAN+rVV10 single point, 2 runs (24 atoms, 30 k-points, spin-polarised): 13 s each on 16 vCPUs (Intel Xeon).", "r²SCAN+rVV10 single point (24 atoms, 24 k-points): 13 s on 4 vCPUs (Intel Xeon).", "r²SCAN+rVV10 relaxation, 5 runs (24 atoms): from 6 s (32 k-points, 2 steps) to 37 s (30 k-points, 10 steps) on 16 vCPUs (Intel Xeon), summing to 93 s.", "r²SCAN+rVV10 single point with band energies, 2 runs (24 atoms, 32 k-points): 9 s (bands at 24 k-points) and 27 s (bands at 78 k-points) on 16 vCPUs (Intel Xeon).", "r²SCAN+rVV10+SOC single point with band energies, 2 runs (24 atoms, 24 k-points): 26 s (bands at 13 k-points) and 28 s (with a search for the band edges over many further k-points) on 16 vCPUs (Intel Xeon).", "Together these used 57 vCPU-minutes."]}}